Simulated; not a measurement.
{"material": "Au(111) on Sr-ended SrMoO₃(001) (cubic perovskite structure)", "family": "metal films on metallic oxides", "design": {"metal": "Au(111)", "substrate": "SrMoO3(001):Sr"}, "interface": "Au(111) on Sr-ended SrMoO₃(001) (cubic perovskite structure)", "metal_structure": "fcc", "model": "A clean film on a clean face, at 0 K. It is strained to a common cell with at least six of its atoms to a layer, and never to a smaller one or a multiple of that, even where the two lattices match, so it usually meets the face at many different sites. The work of adhesion is the work to part them, or twice the metal's surface energy if that is less. The contact angle follows from it by the Young–Dupré equation.", "method": "r²SCAN+rVV10 with PAW at 450 eV, in the DFT code. The learned potential PET-MAD searched for the face's reconstruction and the film's placing, and DFT relaxed the lowest that it found, with the ceramic's lower half held and the film's outer layers rigid. There is no dipole correction. Each material's crystal and surface energy, and an insulator's band edges, were calculated once beforehand, and aren't among this design's timed runs.", "check_against_measurements": {"summary": "No measurement of wetting was found for these crystals, so the values are unchecked. On insulating oxides and halides, the same method's changes were 0.73 J/m² off, against 0.84 for predicting none.", "properties": {}}, "warnings": ["This face's ending names its highest atoms, or an ionic crystal's highest cation, which needn't make up its whole outer plane."], "caution": "Some of these results are doubtful; see the notes after them.", "work_of_adhesion_J_per_m2": 1.5, "work_to_part_J_per_m2": 1.5, "work_to_part_before_sides_relax_J_per_m2": 1.95, "work_to_part_by_PET_MAD_J_per_m2": 1.09, "given_back_as_sides_relax_J_per_m2": {"film": 0.02, "ceramic": 0.43}, "contact_angle_degrees": 77, "metal_surface_energy_J_per_m2": 1.22, "ceramic_surface_energy_mean_of_both_faces_J_per_m2": 1.56, "first_layer_above_highest_ceramic_atom_angstrom": 2.9, "first_layer_to_nearest_ceramic_atom": {"Au–Sr": {"least_angstrom": 3.09, "mean_angstrom": 3.35, "film_atoms": 13, "film_atoms_near_the_least": 9, "near_means_within_angstrom": 0.35}, "Au–O": {"least_angstrom": 3.12, "mean_angstrom": 3.52, "film_atoms": 13, "film_atoms_near_the_least": 5, "near_means_within_angstrom": 0.35}, "Au–Mo": {"least_angstrom": 4.96, "mean_angstrom": 5.27, "film_atoms": 13, "film_atoms_near_the_least": 7, "near_means_within_angstrom": 0.35}}, "in_the_top_angstrom_of_a_cell_of_the_bare_face": "1 O and 1 Sr", "area_angstrom2": 94.1, "film_principal_strains": [0.0566, -0.0586], "angle_as_laid_between_film_shortest_in_plane_bond_and_face_shortest_repeat_degrees": 6.3, "k_mesh": [4, 2, 1], "crystals": ["SrMoO₃ is indexed in Pm-3m, with a = 3.961 Å, as DFT relaxed it. It started from the Materials Project's entry mp-18747, which PET-MAD relaxed first."], "structure_relaxed_by_PET_MAD": {"cell_angstrom": [[-7.922, 0.0, 0.0], [-3.961, -11.883, 0.0], [0.0, 0.0, 31.254]], "elements": ["Sr", "Sr", "Sr", "Sr", "Sr", "Sr", "O", "O", "O", "O", "O", "O", "Mo", "Mo", "Mo", "Mo", "Mo", "Mo", "O", "O", "O", "O", "O", "O", "O", "O", "O", "O", "O", "O", "Sr", "Sr", "Sr", "Sr", "Sr", "Sr", "O", "O", "O", "O", "O", "O", "Mo", "Mo", "Mo", "Mo", "Mo", "Mo", "O", "O", "O", "O", "O", "O", "O", "O", "O", "O", "O", "O", "Sr", "Sr", "Sr", "Sr", "Sr", "Sr", "O", "O", "O", "O", "O", "O", "Mo", "Mo", "Mo", "Mo", "Mo", "Mo", "O", "O", "O", "O", "O", "O", "O", "O", "O", "O", "O", "O", "Au", "Au", "Au", "Au", "Au", "Au", "Au", "Au", "Au", "Au", "Au", "Au", "Au", "Au", "Au", "Au", "Au", "Au", "Au", "Au", "Au", "Au", "Au", "Au", "Au", "Au", "Au", "Au", "Au", "Au", "Au", "Au", "Au", "Au", "Au", "Au", "Au", "Au", "Au", "Au", "Au", "Au", "Au", "Au", "Au", "Au", "Au", "Au", "Au", "Au", "Au", "Au"], "positions_angstrom": [[-6.054, -9.877, 15.553], [-5.879, -5.977, 15.54], [-10.175, -9.888, 15.506], [-9.695, -5.904, 15.488], [-1.977, -1.966, 15.526], [-5.849, -2.029, 15.485], [-7.77, -7.702, 15.276], [-7.827, -4.157, 15.282], [-4.138, -8.133, 15.273], [-4.004, -3.756, 15.282], [-7.77, -12.102, 15.277], [-4.145, -11.656, 15.277], [-7.92, -7.916, 13.414], [-7.903, -3.959, 13.41], [-3.974, -7.92, 13.409], [-3.95, -3.957, 13.415], [-3.963, -0.001, 13.424], [-0.017, 0.008, 13.415], [-5.946, -7.923, 13.243], [-5.927, -3.945, 13.318], [-9.907, -7.91, 13.493], [-1.966, -3.963, 13.425], [-1.987, 0.009, 13.24], [-5.95, -0.003, 13.502], [-7.922, -9.901, 13.516], [-7.929, -5.938, 13.21], [-3.929, -9.899, 13.207], [-3.968, -5.94, 13.506], [-3.96, -1.98, 13.208], [-7.926, -1.975, 13.518], [-5.954, -9.905, 11.41], [-5.939, -5.942, 11.408], [-9.914, -9.906, 11.395], [-1.976, -5.942, 11.399], [-1.983, -1.979, 11.408], [-5.936, -1.978, 11.399], [-7.98, -7.991, 11.413], [-7.938, -3.886, 11.411], [-3.909, -7.848, 11.412], [-3.93, -4.029, 11.412], [-4.024, 0.074, 11.418], [0.054, -0.069, 11.416], [-7.922, -7.922, 9.437], [-7.922, -3.961, 9.437], [-3.961, -7.922, 9.437], [-3.961, -3.961, 9.437], [-3.961, 0.0, 9.437], [0.0, 0.0, 9.437], [-5.941, -7.922, 9.437], [-5.941, -3.961, 9.437], [-9.902, -7.922, 9.437], [-1.98, -3.961, 9.437], [-1.98, 0.0, 9.437], [-5.941, 0.0, 9.437], [-7.922, -9.902, 9.437], [-7.922, -5.941, 9.437], [-3.961, -9.902, 9.437], [-3.961, -5.941, 9.437], [-3.961, -1.98, 9.437], [-7.922, -1.98, 9.437], [-5.941, -9.902, 7.331], [-5.941, -5.942, 7.331], [-9.902, -9.902, 7.331], [-9.902, -5.942, 7.331], [-1.98, -1.981, 7.331], [-5.941, -1.981, 7.331], [-7.921, -7.922, 7.475], [-7.921, -3.961, 7.475], [-3.96, -7.922, 7.475], [-3.96, -3.961, 7.475], [-3.96, -0.0, 7.475], [-7.921, -0.0, 7.475], [-7.921, -7.922, 5.55], [-7.921, -3.961, 5.55], [-3.96, -7.922, 5.55], [-3.96, -3.961, 5.55], [-3.96, -0.0, 5.55], [-7.921, -0.0, 5.55], [-5.941, -7.922, 5.5], [-5.941, -3.962, 5.5], [-9.902, -7.922, 5.5], [-1.98, -3.962, 5.5], [-1.98, -0.001, 5.5], [-5.941, -0.001, 5.5], [-7.922, -9.903, 5.501], [-7.922, -5.942, 5.501], [-3.961, -9.903, 5.501], [-3.961, -5.942, 5.501], [-3.96, -1.981, 5.501], [-7.922, -1.981, 5.501], [-5.517, -4.814, 18.496], [-2.738, -3.931, 18.4], [-7.942, -2.998, 18.397], [-5.209, -2.078, 18.545], [-5.932, -7.569, 18.482], [-3.166, -6.655, 18.398], [-8.288, -5.747, 18.475], [-6.272, -10.314, 18.598], [-3.537, -9.394, 18.498], [-8.713, -8.479, 18.382], [-6.46, -13.061, 18.55], [-11.669, -12.146, 18.426], [-8.979, -11.217, 18.395], [-7.205, -4.468, 20.949], [-4.438, -3.559, 20.96], [-1.705, -2.663, 20.955], [-6.912, -1.731, 20.952], [-7.554, -7.207, 20.952], [-4.784, -6.3, 20.955], [-2.043, -5.393, 20.941], [-7.9, -9.934, 20.963], [-5.127, -9.034, 20.986], [-10.298, -8.123, 20.94], [-8.138, -12.68, 20.971], [-5.389, -11.791, 20.979], [-10.598, -10.872, 20.944], [-8.908, -4.122, 23.387], [-6.166, -3.208, 23.387], [-3.424, -2.294, 23.387], [-0.681, -1.38, 23.387], [-9.213, -6.865, 23.387], [-6.47, -5.951, 23.387], [-3.728, -5.036, 23.387], [-9.517, -9.607, 23.387], [-6.775, -8.693, 23.387], [-4.033, -7.779, 23.387], [-9.822, -12.349, 23.387], [-7.08, -11.435, 23.387], [-4.338, -10.521, 23.387], [-5.455, -4.732, 25.754], [-2.713, -3.818, 25.754], [-7.892, -2.904, 25.754], [-5.15, -1.99, 25.754], [-5.76, -7.474, 25.754], [-3.017, -6.56, 25.754], [-8.197, -5.646, 25.754], [-6.064, -10.216, 25.754], [-3.322, -9.302, 25.754], [-8.502, -8.388, 25.754], [-6.369, -12.958, 25.754], [-11.549, -12.044, 25.754], [-8.806, -11.13, 25.754]]}, "structure_relaxed_by_DFT": {"cell_angstrom": [[-7.922, 0.0, 0.0], [-3.961, -11.883, 0.0], [0.0, 0.0, 31.254]], "elements": ["Sr", "Sr", "Sr", "Sr", "Sr", "Sr", "O", "O", "O", "O", "O", "O", "Mo", "Mo", "Mo", "Mo", "Mo", "Mo", "O", "O", "O", "O", "O", "O", "O", "O", "O", "O", "O", "O", "Sr", "Sr", "Sr", "Sr", "Sr", "Sr", "O", "O", "O", "O", "O", "O", "Mo", "Mo", "Mo", "Mo", "Mo", "Mo", "O", "O", "O", "O", "O", "O", "O", "O", "O", "O", "O", "O", "Sr", "Sr", "Sr", "Sr", "Sr", "Sr", "O", "O", "O", "O", "O", "O", "Mo", "Mo", "Mo", "Mo", "Mo", "Mo", "O", "O", "O", "O", "O", "O", "O", "O", "O", "O", "O", "O", "Au", "Au", "Au", "Au", "Au", "Au", "Au", "Au", "Au", "Au", "Au", "Au", "Au", "Au", "Au", "Au", "Au", "Au", "Au", "Au", "Au", "Au", "Au", "Au", "Au", "Au", "Au", "Au", "Au", "Au", "Au", "Au", "Au", "Au", "Au", "Au", "Au", "Au", "Au", "Au", "Au", "Au", "Au", "Au", "Au", "Au", "Au", "Au", "Au", "Au", "Au", "Au"], "positions_angstrom": [[-6.03, -9.872, 15.507], [-5.872, -5.974, 15.517], [-10.137, -9.918, 15.5], [-9.695, -5.91, 15.494], [-2.005, -1.945, 15.491], [-5.898, -2.04, 15.477], [-7.776, -7.717, 15.273], [-7.794, -4.148, 15.28], [-4.122, -8.126, 15.272], [-4.033, -3.771, 15.282], [-7.817, -12.075, 15.28], [-4.121, -11.683, 15.28], [-7.926, -7.92, 13.399], [-7.906, -3.963, 13.396], [-3.966, -7.924, 13.398], [-3.95, -3.961, 13.406], [-3.973, -0.003, 13.41], [-0.017, 0.002, 13.397], [-5.946, -7.925, 13.231], [-5.93, -3.958, 13.277], [-9.907, -7.919, 13.455], [-1.968, -3.962, 13.42], [-1.994, 0.002, 13.252], [-5.955, -0.006, 13.444], [-7.932, -9.902, 13.478], [-7.938, -5.941, 13.21], [-3.943, -9.903, 13.206], [-3.962, -5.943, 13.475], [-3.962, -1.981, 13.216], [-7.925, -1.98, 13.477], [-5.948, -9.903, 11.423], [-5.937, -5.941, 11.423], [-9.909, -9.904, 11.409], [-1.975, -5.94, 11.408], [-1.985, -1.98, 11.417], [-5.936, -1.98, 11.414], [-7.975, -7.982, 11.388], [-7.947, -3.902, 11.387], [-3.912, -7.862, 11.388], [-3.924, -4.019, 11.39], [-4.011, 0.058, 11.392], [0.035, -0.06, 11.389], [-7.922, -7.922, 9.437], [-7.922, -3.961, 9.437], [-3.961, -7.922, 9.437], [-3.961, -3.961, 9.437], [-3.961, 0.0, 9.437], [0.0, 0.0, 9.437], [-5.941, -7.922, 9.437], [-5.941, -3.961, 9.437], [-9.902, -7.922, 9.437], [-1.98, -3.961, 9.437], [-1.98, 0.0, 9.437], [-5.941, 0.0, 9.437], [-7.922, -9.902, 9.437], [-7.922, -5.941, 9.437], [-3.961, -9.902, 9.437], [-3.961, -5.941, 9.437], [-3.961, -1.98, 9.437], [-7.922, -1.98, 9.437], [-5.941, -9.902, 7.331], [-5.941, -5.942, 7.331], [-9.902, -9.902, 7.331], [-9.902, -5.942, 7.331], [-1.98, -1.981, 7.331], [-5.941, -1.981, 7.331], [-7.921, -7.922, 7.475], [-7.921, -3.961, 7.475], [-3.96, -7.922, 7.475], [-3.96, -3.961, 7.475], [-3.96, -0.0, 7.475], [-7.921, -0.0, 7.475], [-7.921, -7.922, 5.55], [-7.921, -3.961, 5.55], [-3.96, -7.922, 5.55], [-3.96, -3.961, 5.55], [-3.96, -0.0, 5.55], [-7.921, -0.0, 5.55], [-5.941, -7.922, 5.5], [-5.941, -3.962, 5.5], [-9.902, -7.922, 5.5], [-1.98, -3.962, 5.5], [-1.98, -0.001, 5.5], [-5.941, -0.001, 5.5], [-7.922, -9.903, 5.501], [-7.922, -5.942, 5.501], [-3.961, -9.903, 5.501], [-3.961, -5.942, 5.501], [-3.96, -1.981, 5.501], [-7.922, -1.981, 5.501], [-5.57, -4.867, 18.48], [-2.789, -3.97, 18.342], [-8.006, -3.036, 18.333], [-5.287, -2.125, 18.524], [-5.98, -7.614, 18.433], [-3.208, -6.693, 18.36], [-8.332, -5.789, 18.447], [-6.318, -10.358, 18.543], [-3.588, -9.436, 18.444], [-8.765, -8.522, 18.328], [-6.526, -13.107, 18.51], [-11.722, -12.188, 18.342], [-9.029, -11.262, 18.358], [-7.243, -4.485, 20.857], [-4.465, -3.583, 20.871], [-1.738, -2.693, 20.859], [-6.958, -1.75, 20.859], [-7.577, -7.233, 20.862], [-4.804, -6.33, 20.869], [-2.07, -5.42, 20.85], [-7.925, -9.957, 20.867], [-5.144, -9.063, 20.884], [-10.317, -8.152, 20.84], [-8.17, -12.698, 20.878], [-5.408, -11.82, 20.872], [-10.625, -10.9, 20.844], [-8.867, -4.093, 23.216], [-6.125, -3.179, 23.216], [-3.382, -2.264, 23.216], [-0.64, -1.35, 23.216], [-9.172, -6.835, 23.216], [-6.429, -5.921, 23.216], [-3.687, -5.007, 23.216], [-9.476, -9.577, 23.216], [-6.734, -8.663, 23.216], [-3.992, -7.749, 23.216], [-9.781, -12.319, 23.216], [-7.039, -11.405, 23.216], [-4.296, -10.491, 23.216], [-5.414, -4.702, 25.583], [-2.672, -3.788, 25.583], [-7.851, -2.874, 25.583], [-5.109, -1.96, 25.583], [-5.718, -7.444, 25.583], [-2.976, -6.53, 25.583], [-8.156, -5.616, 25.583], [-6.023, -10.186, 25.583], [-3.281, -9.272, 25.583], [-8.461, -8.358, 25.583], [-6.328, -12.929, 25.583], [-11.508, -12.014, 25.583], [-8.765, -11.1, 25.583]]}, "notes_on_the_results": {"known_limit": "There is no Hubbard U, and no spin unless the metal is a magnet, so the oxide's metal ions at the cut face may be poorly described. "}, "run_times": ["search of a film's placings with PET-MAD (142 atoms): 79 s on 16 vCPUs (Intel Xeon).", "r²SCAN+rVV10 relaxation of a slab, 5 runs (52 to 142 atoms): 70 to 1,456 s each on 16 vCPUs (AMD EPYC)."]}